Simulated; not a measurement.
{"formula": "Ba2GaGeN", "space_group": "P2_1/m", "property": "point defect", "of": {"defect": "K on Ba's site", "site": ["Ba", "2e", 0.1887, 0.25, 0.3819]}, "method": {"name": "r²SCAN+rVV10 supercell at one k-point, searched from several starting structures in PBEsol, relaxed in VASP, given its energies by single points in our DFT code, corrected for its size, and set against HSE06's band edges", "program": "VASP 6.6.1 for the supercells' structures, with our DFT code for their energies, our DFT code for the band edges and the permittivity, and pydefect 0.10.1 for the correction", "known_error": "Twenty-four acceptors' levels were 0.26 eV from measured ones on average, and mostly too deep; formation energies were 0.5 eV off for Schottky and Frenkel pairs, nearly all in halides, and a like calculation of neutral oxygen vacancies was 0.8 eV off; those tests had no host whose gap r²SCAN closes. All those tests but the oxygen vacancies' had VASP's energies for the supercells, and not our DFT code's. The cells weren't relaxed again in our DFT code, which would usually change the energies only slightly."}, "notes": ["Charges from +1 to −1 were calculated, in a supercell of 50 atoms whose images lie 10.6 Å apart. There, at one mean-value k-point, away from Γ, VASP relaxed eleven defect structures with PBEsol, and then, with r²SCAN+rVV10, the best at each charge that the defect held. A relaxation stops, often at its first step in the second functional, once it is predicted to gain under 4 meV more in the first or 8 meV in the second, and that gain is counted. One that runs out of steps may have up to 50 meV left. The size correction (after Kumagai and Oba) uses a static permittivity of 16 to 39 by axis, from our DFT code's perturbation theory with r²SCAN. That functional gives this crystal a direct gap of only 0.51 eV, so the permittivity is a rough one, from a coarse k-mesh that avoids the points of high symmetry. Of two sites it is on the one that is lowest at a charge of −1, by 0.11 eV in PBEsol. Its other charges were started only there, and on another site its levels may differ.", "N₂ is taken as no richer than at 1000 K and 1 bar, and all else is at 0 K."], "caution": "Some of these results are doubtful; see the notes after them.", "values": {"host_band_gap_eV": 0.38, "stable_charges": [0, -1], "transition_levels": [{"charges": "0/-1", "above_valence_band_eV": 0.01, "below_conduction_band_eV": 0.38, "kind": "shallow acceptor"}], "formation_energy_with_fermi_level_at_valence_band_top_eV": {"0": 0.92, "-1": 0.93}, "formation_energy_with_fermi_level_in_mid_gap_eV": 0.74, "growth_for_these_energies": {"favours_the_defect": "most", "chemical_potentials_from_elements_at_0_K_eV": {"K": 0.0, "Ba": -0.93}, "in_equilibrium_with": ["elemental K", "N₂ gas at 1000 K and 1 bar", "solid KGe from the Materials Project", "solid Ba₂Ga₃Ge from OQMD"]}}, "structure": {"cell": {"a": 7.246, "b": 4.184, "c": 9.265, "beta": 108.86}, "sites": [["Ba", "2e", 0.1887, 0.25, 0.3819], ["Ba", "2e", 0.2033, 0.25, 0.9609], ["Ga", "2e", 0.5398, 0.25, 0.754], ["Ge", "2e", 0.6575, 0.25, 0.297], ["N", "2e", 0.8146, 0.25, 0.8281]], "relaxed_in": "r²SCAN+rVV10", "starting_structure": "a measured one from the Crystallography Open Database"}, "ground_state": {"method": "r²SCAN+rVV10", "program": "our DFT code", "energy_above_hull_meV_per_atom": 0, "magnetic_order": "none"}, "notes_on_the_results": {"notes": ["Aligned by the mean electrostatic potential, HSE06's valence-band top lies 0.18 eV below r²SCAN+rVV10's, and its conduction-band bottom 0.17 eV above r²SCAN+rVV10's, whose gap is 0.03 eV with the supercell's settings. Since its bands meet or nearly do, r²SCAN+rVV10's edges needn't be the same states as HSE06's, so whatever rests on them is rough. Unless it is said below, a deep level stays put while those edges move, so its depth changes by that edge's shift.", "The formation energies and levels are from single points in our DFT code with r²SCAN+rVV10, at the same k-point, on the structures that VASP relaxed: the perfect cell's and the defect's at charges of +1 and −1. The elements' energies are our DFT code's too, as the chemical potentials are. The structures, the spins, the orbitals that decide which states count and the band masses are VASP's. So are r²SCAN's own gap and band edges above.", "The level (0/−1) is shallow: no deeper state of its hole was found by a search that began in PBEsol, and a hydrogen-like model with a calculated band mass of 0.24 free-electron masses binds it by under 0.01 eV.", "At a charge of −1, it has 2 N at 3.06 Å, 3 Ga at 3.40 to 3.48 Å and 4 Ge at 3.48 to 3.77 Å, where Ba had 2 N at 2.85 Å, 3 Ga at 3.38 to 3.56 Å and 4 Ge at 3.51 to 3.73 Å.", "With the Fermi level at the valence-band top, the formation energy is 3.34 eV at a charge of +1. By these runs that charge is never stable, and in a larger cell the defect may not keep it.", "With so narrow a gap in r²SCAN the bands are far from parabolic, so the band mass is rough, and so is a shallow level's depth. Only the nearest neighbours are listed, so longer bonds may be left out.", "The remaining notes are on the crystal's structure and ground state.", "In r²SCAN+rVV10, a gap as narrow as this crystal's is often half the real one, or less."]}, "run_times": {"this_property": ["Our DFT code, r²SCAN single point, 2 runs (10 atoms): 8 s (36 k-points) and 14 s (144 k-points) on 4 vCPUs (AMD EPYC).", "Our DFT code, r²SCAN single point with band energies (10 atoms, 96 k-points, bands at 160 k-points): 14 s on 16 vCPUs (AMD EPYC).", "Our DFT code, r²SCAN single point with band energies, 2 runs (10 atoms, 96 k-points): 13 s (bands at 15 k-points) and 14 s (bands at 22 k-points) on 4 vCPUs (AMD EPYC).", "Our DFT code, HSE06 single point with band energies, 4 runs (10 atoms, 70 k-points): from 3.0 min (bands at 2 k-points) to 6.0 min (bands at 14 k-points) on 16 vCPUs (AMD EPYC), summing to 18 min.", "Our DFT code, r²SCAN single point with band energies (10 atoms, 72 k-points, bands at 4 k-points): 13 s on 4 vCPUs (AMD EPYC).", "Our DFT code, r²SCAN DFPT permittivity and Born charges with their ground state (10 atoms, 36 k-points): 2.1 min on 16 vCPUs (AMD EPYC).", "Our DFT code, r²SCAN DFPT Γ-point phonons with their ground state (10 atoms, 36 k-points): 7.4 min on 16 vCPUs (AMD EPYC).", "pydefect, finite-size charge corrections, 10 runs: 2 to 3 s each on 4 vCPUs (AMD EPYC), summing to 21 s.", "Our DFT code, r²SCAN+rVV10 single point, 3 runs (50 atoms, 1 k-point): from 24 s (charged cell) to 58 s on 4 vCPUs (Intel Xeon), summing to 2.1 min.", "Our DFT code, r²SCAN+rVV10 single point with band energies (10 atoms, 72 k-points, bands at 4 k-points): 21 s on 4 vCPUs (Intel Xeon).", "Its runs, timed or not, include those on the perfect crystal, and any on an element, but not those behind its hull of competing phases."]}}